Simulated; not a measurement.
{"material": "amorphous SiO₂/largely crystalline HfO₂ with an oxide layer of 75% Ba and 25% W", "family": "dipole layers between amorphous silica and largely crystalline hafnia", "design": {"dopant": "W", "codopant": "Ba", "share": 75}, "added_cations_1e14_per_cm2": {"Ba": 5.44, "W": 1.81}, "method": "Learned potentials made this structure. NEP89 quenched the two films, and PET-MAD relaxed them, and then, with every mass set to 25 u, melted the middle of the stack at 5000 K, held it at 3200 K for 4.5 ps, cooled it to 1400 K in 9 ps and then to 100 K, and relaxed it. r²SCAN at 500 eV (PAW, Γ point, dipole correction) then relaxed it for up to 12 steps, towards 0.12 eV/Å. Atoms tagged 0 stayed where the potentials put them, and those tagged 2 moved as one body. The undoped stacks' and crystalline oxides' values were calculated beforehand in the DFT code, with the same PAW files. A threshold shift is the vacuum step of a blank, which is the same stack with a layer of HfO₂, less this stack's.", "check_against_measurements": "This method missed its check: for six elements, differences between mean shifts were 0.32 V off, where 0.25 was allowed and predicting no change gives 0.44. That supports a large change's direction, and not its size. The other quantities are unchecked. No measured shift was compared for Ba. No measured shift was compared for W.", "limits": "There is no silicon channel, gate metal or fixed charge, and the layer was put at the interface by hand. The potentials have no explicit long-range electrostatics. PET-MAD's energies favour large dipoles more than r²SCAN's do, so it probably exaggerates differences between layers. The slab's free faces can set its gap. The melt's height is fixed by an assumed volume for each oxide, which the added thickness mostly repeats.", "note": "This is one small glass. Its step scatters from glass to glass by 0.6 to 1.2 V, depending on the layer, so only the mean of many is a prediction. A state's shares are as the DFT code divides it among the atoms, and another division would give other shares.", "zero_of_the_shifts": "The blank only adds HfO₂ to HfO₂, which should shift nothing, yet its vacuum step lies 0.26 ± 0.05 V from that of the stack with no layer, for an unknown cause. So the zero of these shifts is unsure by about that much, and those from the blank were mostly more negative than the measured ones.", "threshold_shift_of_all_cells_V": {"mean": -1.109, "standard_error": 0.077, "cells": 126, "mean_from_the_stack_with_no_layer": -0.844}, "r2SCAN": {"vacuum_step_hafnia_less_silica_eV": -0.663, "slab_gap_eV": 3.545, "highest_filled_state_shares": {"O": 0.95, "Si": 0.04, "Hf": 0.0, "Ba": 0.01, "W": 0.0}, "lowest_empty_state_shares": {"O": 0.45, "Si": 0.0, "Hf": 0.02, "Ba": 0.04, "W": 0.48}, "threshold_shift_V": -0.726, "largest_force_left_eV_per_angstrom": 0.051, "dopants": {"Ba": {"effective_coordination_number": 6.73, "oxygen_bond_angstrom": 2.748, "share_of_its_oxygens_on_Si": 0.42, "share_of_its_oxygens_on_Hf": 0.48}, "W": {"effective_coordination_number": 3.96, "oxygen_bond_angstrom": 1.784, "share_of_its_oxygens_on_Si": 0.0, "share_of_its_oxygens_on_Hf": 0.38}}, "Si_O_Si_bridges": 46, "oxygens_on_one_Si": 5, "O_O_bonds": 0}, "structure_from_the_learned_potentials": {"cell_angstrom": [10.5, 10.5, 30.0], "elements": "O O O Si O O Si Si O O O O O O Si O O Si Si O O O Si O O Si Si Si Si O O O Si Si O O O O O O O O O Si O Si O O O O O O Si Si Si O Si O Si O Si O O Si O Si Si O O O O O O O Hf O O O Hf O O O Hf O O O O Hf Hf Hf O Hf Hf Hf O Hf Hf O Hf O Hf Hf O O O Hf Hf O O O O O Hf O O O Hf O O O Hf Hf O Hf O Hf Hf O O O O O O O O O Hf O O O O O O O O O O O O Ba Ba O Ba W O Ba Ba Ba O O W O O O", "tags": "00101011101100111000011000001111010101111000110011001100011111110000110021212221121112122211212111211121221221111212221222212111111222112222121211111111111111111111", "positions_angstrom": [[1.993, 1.491, 8.984], [4.124, 2.274, 7.588], [1.08, 9.977, 11.942], [9.264, 4.665, 6.063], [9.359, 9.146, 10.465], [5.684, 2.677, 5.556], [4.558, 9.631, 9.584], [3.228, 4.366, 11.284], [7.883, 0.768, 10.449], [8.797, 4.752, 7.618], [6.646, 6.516, 11.258], [0.443, 5.825, 9.823], [2.145, 7.383, 8.048], [10.11, 0.345, 8.74], [6.253, 5.025, 10.946], [9.47, 9.336, 13.141], [3.308, 3.537, 9.873], [0.971, 0.713, 7.977], [4.201, 2.12, 5.982], [4.209, 0.537, 5.62], [8.827, 8.846, 6.073], [5.554, 1.556, 11.957], [8.726, 10.31, 9.399], [0.707, 1.694, 6.694], [6.186, 9.282, 6.052], [2.077, 8.446, 6.815], [9.853, 7.606, 6.383], [4.667, 9.713, 6.44], [4.215, 1.823, 12.918], [3.191, 8.371, 12.059], [7.24, 4.02, 11.888], [6.613, 4.554, 9.376], [0.854, 7.152, 9.012], [8.761, 3.583, 11.465], [7.365, 2.613, 7.687], [4.848, 4.55, 11.622], [4.688, 10.034, 8.029], [3.366, 10.396, 10.422], [0.084, 7.263, 12.077], [1.522, 8.094, 10.198], [3.28, 0.41, 13.003], [10.065, 7.369, 8.009], [2.804, 2.816, 5.409], [7.881, 3.848, 8.605], [5.858, 9.847, 10.52], [6.625, 0.415, 11.449], [1.689, 9.894, 7.42], [1.978, 3.761, 7.686], [9.565, 4.968, 11.903], [3.152, 5.976, 10.659], [3.549, 8.567, 6.14], [7.71, 10.076, 8.076], [2.72, 9.916, 11.832], [0.426, 5.713, 11.448], [2.926, 2.761, 8.555], [8.186, 3.61, 5.39], [1.425, 3.113, 6.3], [4.209, 8.068, 9.626], [8.314, 10.108, 14.018], [7.143, 10.319, 12.883], [3.081, 7.532, 10.641], [9.184, 2.422, 12.454], [4.605, 2.09, 14.458], [10.334, 8.89, 11.78], [9.304, 6.249, 5.647], [7.235, 2.443, 6.065], [7.643, 9.903, 6.466], [7.726, 0.898, 5.774], [8.855, 3.371, 9.848], [1.622, 4.712, 11.921], [0.268, 4.088, 5.73], [0.856, 7.983, 5.831], [8.411, 4.784, 24.557], [6.844, 3.124, 18.939], [1.867, 3.031, 24.181], [1.804, 5.027, 20.431], [8.409, 1.284, 24.553], [0.395, 10.032, 22.796], [9.782, 8.281, 23.082], [1.992, 10.232, 18.367], [1.775, 1.308, 20.302], [0.393, 3.033, 22.794], [5.693, 8.274, 19.302], [1.91, 8.235, 20.129], [9.586, 4.644, 20.983], [3.118, 10.039, 22.598], [7.467, 9.436, 18.626], [1.868, 10.032, 24.184], [1.868, 6.53, 24.177], [7.118, 6.531, 24.185], [4.593, 10.103, 18.984], [2.916, 3.04, 20.409], [4.534, 8.284, 23.08], [2.913, 10.074, 20.258], [3.162, 8.284, 24.55], [7.873, 10.4, 16.897], [8.224, 6.562, 20.489], [7.124, 4.787, 20.758], [7.114, 3.031, 24.182], [4.266, 6.608, 18.926], [8.267, 2.913, 20.453], [0.188, 4.636, 19.266], [0.719, 1.283, 24.61], [6.794, 6.552, 18.974], [3.162, 4.781, 24.548], [9.781, 1.282, 23.082], [0.8, 1.414, 18.288], [5.97, 8.286, 24.61], [5.644, 3.031, 22.792], [6.258, 1.009, 17.158], [5.858, 6.504, 14.909], [1.574, 1.655, 16.473], [5.603, 1.473, 19.153], [3.12, 6.533, 22.594], [4.338, 8.33, 20.933], [5.646, 6.534, 22.795], [4.529, 1.281, 23.082], [0.721, 4.785, 24.607], [9.666, 2.932, 18.935], [8.369, 10.032, 22.599], [7.117, 10.032, 24.182], [9.78, 4.782, 23.082], [8.412, 8.282, 24.555], [5.698, 4.807, 19.326], [0.721, 8.279, 24.608], [3.024, 6.655, 20.523], [8.336, 9.958, 20.541], [1.711, 3.254, 18.696], [5.437, 4.963, 17.148], [7.005, 8.325, 20.833], [7.011, 1.118, 20.482], [8.368, 6.532, 22.599], [0.396, 6.531, 22.788], [5.969, 4.782, 24.607], [9.46, 1.178, 20.964], [9.628, 0.252, 17.793], [4.533, 4.782, 23.078], [5.968, 1.281, 24.608], [3.115, 3.028, 22.595], [3.16, 1.284, 24.558], [4.335, 4.762, 20.908], [8.366, 3.036, 22.598], [9.546, 8.355, 20.874], [5.648, 10.033, 22.789], [3.342, 6.584, 16.079], [10.424, 7.21, 15.331], [7.783, 9.145, 15.242], [8.651, 0.917, 14.92], [3.166, 2.919, 12.348], [7.078, 2.974, 14.46], [3.777, 10.424, 16.354], [1.108, 4.573, 14.645], [0.306, 8.261, 18.063], [5.052, 6.617, 16.455], [4.302, 3.06, 18.881], [7.864, 6.89, 13.283], [0.811, 2.105, 13.625], [3.02, 3.793, 16.499], [5.441, 8.291, 17.097], [8.816, 4.854, 15.303], [10.454, 5.484, 15.627], [0.666, 5.292, 17.28], [9.559, 6.299, 19.018], [4.268, 1.377, 20.866]]}, "structure_after_r2SCAN": {"cell_angstrom": [10.5, 10.5, 30.0], "elements": "O O O Si O O Si Si O O O O O O Si O O Si Si O O O Si O O Si Si Si Si O O O Si Si O O O O O O O O O Si O Si O O O O O O Si Si Si O Si O Si O Si O O Si O Si Si O O O O O O O Hf O O O Hf O O O Hf O O O O Hf Hf Hf O Hf Hf Hf O Hf Hf O Hf O Hf Hf O O O Hf Hf O O O O O Hf O O O Hf O O O Hf Hf O Hf O Hf Hf O O O O O O O O O Hf O O O O O O O O O O O O Ba Ba O Ba W O Ba Ba Ba O O W O O O", "tags": "00101011101100111000011000001111010101111000110011001100011111110000110021212221121112122211212111211121221221111212221222212111111222112222121211111111111111111111", "positions_angstrom": [[1.993, 1.491, 8.984], [4.124, 2.274, 7.588], [1.209, 9.956, 11.852], [9.264, 4.665, 6.063], [9.493, 8.974, 10.287], [5.684, 2.677, 5.556], [4.629, 9.58, 9.56], [3.296, 4.298, 11.26], [8.01, 0.641, 10.447], [8.797, 4.752, 7.618], [6.709, 6.58, 11.156], [0.512, 5.772, 9.733], [2.145, 7.383, 8.048], [10.11, 0.345, 8.74], [6.3, 5.084, 10.914], [9.632, 9.181, 12.84], [3.41, 3.522, 9.836], [0.971, 0.713, 7.977], [4.201, 2.12, 5.982], [4.209, 0.537, 5.62], [8.827, 8.846, 6.073], [5.673, 1.48, 11.811], [8.78, 10.197, 9.36], [0.707, 1.694, 6.694], [6.186, 9.282, 6.052], [2.077, 8.446, 6.815], [9.853, 7.606, 6.383], [4.667, 9.713, 6.44], [4.41, 1.773, 12.831], [3.271, 8.376, 12.043], [7.27, 4.096, 11.881], [6.628, 4.576, 9.352], [0.854, 7.152, 9.012], [8.742, 3.536, 11.451], [7.365, 2.613, 7.687], [4.878, 4.649, 11.556], [4.688, 10.034, 8.029], [3.467, 10.394, 10.38], [0.277, 7.099, 11.994], [1.49, 8.137, 10.201], [3.433, 0.382, 12.956], [10.065, 7.369, 8.009], [2.804, 2.816, 5.409], [7.881, 3.848, 8.605], [5.949, 9.733, 10.464], [6.726, 0.307, 11.385], [1.689, 9.894, 7.42], [1.978, 3.761, 7.686], [9.657, 4.868, 11.817], [3.045, 5.979, 10.732], [3.549, 8.567, 6.14], [7.71, 10.076, 8.076], [2.839, 9.928, 11.79], [0.536, 5.555, 11.345], [2.926, 2.761, 8.555], [8.186, 3.61, 5.39], [1.425, 3.113, 6.3], [4.199, 8.029, 9.598], [8.535, 9.93, 13.753], [7.228, 10.19, 12.809], [3.112, 7.52, 10.658], [9.106, 2.366, 12.443], [4.883, 1.965, 14.346], [10.588, 8.725, 11.535], [9.304, 6.249, 5.647], [7.235, 2.443, 6.065], [7.643, 9.903, 6.466], [7.726, 0.898, 5.774], [8.829, 3.314, 9.835], [1.65, 4.444, 11.737], [0.268, 4.088, 5.73], [0.856, 7.983, 5.831], [8.922, 4.462, 23.957], [7.279, 2.79, 18.364], [2.378, 2.709, 23.581], [2.267, 4.715, 19.876], [8.92, 0.963, 23.953], [0.906, 9.711, 22.196], [10.293, 7.96, 22.482], [2.41, 9.939, 17.867], [2.26, 0.981, 19.829], [0.904, 2.712, 22.194], [6.135, 7.961, 18.74], [2.398, 7.906, 19.601], [10.056, 4.325, 20.407], [3.629, 9.717, 21.998], [7.747, 9.135, 18.097], [2.378, 9.71, 23.583], [2.379, 6.209, 23.577], [7.629, 6.21, 23.585], [5.011, 9.794, 18.437], [3.37, 2.724, 19.865], [5.045, 7.962, 22.479], [3.378, 9.748, 19.728], [3.673, 7.962, 23.949], [8.285, 10.181, 16.515], [8.643, 6.256, 19.898], [7.586, 4.464, 20.158], [7.625, 2.71, 23.582], [4.671, 6.234, 18.278], [8.718, 2.602, 19.872], [0.631, 4.333, 18.725], [1.23, 0.961, 24.009], [7.188, 6.224, 18.374], [3.673, 4.46, 23.947], [10.292, 0.96, 22.482], [1.153, 1.087, 17.905], [6.481, 7.964, 24.01], [6.154, 2.709, 22.191], [6.65, 0.752, 16.636], [6.118, 6.122, 14.49], [1.71, 1.328, 16.023], [6.032, 1.141, 18.639], [3.631, 6.212, 21.993], [4.824, 7.968, 20.347], [6.157, 6.212, 22.195], [5.04, 0.96, 22.482], [1.232, 4.463, 24.007], [10.062, 2.665, 18.312], [8.88, 9.711, 21.998], [7.628, 9.71, 23.581], [10.29, 4.461, 22.482], [8.923, 7.96, 23.955], [6.141, 4.46, 18.735], [1.232, 7.958, 24.008], [3.497, 6.311, 19.941], [8.87, 9.67, 19.895], [2.107, 2.901, 18.216], [5.788, 4.553, 16.591], [7.494, 7.997, 20.243], [7.513, 0.803, 19.902], [8.879, 6.21, 21.999], [0.907, 6.21, 22.188], [6.48, 4.46, 24.006], [9.979, 0.897, 20.36], [9.946, -0.158, 17.705], [5.044, 4.46, 22.477], [6.479, 0.96, 24.008], [3.626, 2.706, 21.994], [3.671, 0.962, 23.957], [4.81, 4.449, 20.318], [8.876, 2.714, 21.997], [10.036, 8.039, 20.236], [6.159, 9.712, 22.189], [3.612, 6.226, 15.59], [10.836, 7.03, 14.944], [8.091, 8.899, 14.95], [9.001, 0.686, 14.679], [3.361, 2.888, 12.336], [7.299, 2.92, 14.667], [4.131, 10.122, 15.855], [1.339, 4.325, 14.279], [0.784, 7.949, 17.622], [5.301, 6.268, 16.034], [4.721, 2.706, 18.322], [8.136, 6.755, 13.111], [0.824, 1.852, 13.457], [3.312, 3.462, 16.003], [5.71, 7.972, 16.565], [9.167, 4.72, 15.203], [10.834, 5.318, 15.325], [1.27, 5.136, 16.874], [9.929, 5.948, 18.4], [4.756, 1.057, 20.319]]}, "run_times": ["melt and quench of 2 cells with the learned potential PET-MAD, 64 runs (164 atoms): 1,806 to 5,911 s each on 4 vCPUs (AMD EPYC, Intel Xeon).", "r²SCAN relaxation, 127 runs (164 atoms): 127 to 850 s each on 16 vCPUs (AMD EPYC, Intel Xeon).", "HSE06 single point, 4 runs (164 atoms): 457 to 719 s each on 16 vCPUs (AMD EPYC)."]}